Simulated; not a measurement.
{"formula": "Mg7Ga2Al2", "space_group": "C2/m", "property": "optical response and colour of a metal", "method": {"name": "r²SCAN", "program": "dft", "known_error": "In our tests on 21 metals, its reflectance near 633 nm missed the measured one by 4 percentage points in the median, but by 19 to 28 in copper, TiN and AuAl₂, and in an earlier test by 38 in VN."}, "notes": ["The spectrum is that of independent particles, without local fields or spin–orbit coupling. The free electrons' damping isn't calculated, but taken as 0.1 eV. The transitions between bands are smeared by 0.1 eV, and their lifetimes, which would smooth peaks and dips, are left out.", "A reflectance is a flat surface's at normal incidence, and the colour is that of its mirror reflection in daylight. They and ε are means over polarisations. The film is free-standing and has that mean ε, and the sunlight is AM1.5G. The sphere is far smaller than the wavelength, and a value for a range is a mean over photon energy.", "The lowest plasmon is taken as the first energy at which ε₁ rises through zero with an ε₂ under 2, or under 5 if that zero is sharp. The strongest peak of energy loss can lie far higher. Over 8 eV ε₁ often grazes zero, so the plasmon can be many eV wide, and another zero could have counted. Its energy hasn't been tested against measurement."], "structure": {"cell": {"a": 7.237, "b": 8.329, "c": 7.774, "beta": 108.35}, "sites": [["Mg", "2a", 0, 0, 0], ["Mg", "4i", 0.1401, 0, 0.4075], ["Mg", "8j", 0.2121, 0.315, 0.1812], ["Ga", "4i", 0.3921, 0, 0.192], ["Al", "4h", 0, 0.3133, 0.5]], "relaxed_in": "r²SCAN", "starting_structure": "a calculated one from the Alexandria database"}, "values": {"unscreened_plasma_energy_of_free_electrons_eV": 5.9, "least_unscreened_plasma_energy_over_polarisations_eV": 5.47, "polarisation_of_plasmon_and_onset": "in the direction in which the crystal conducts best", "lowest_plasmon_eV": 12.51, "interband_onset_eV": null, "reflectance_percent": {"450 nm": 83, "550 nm": 83, "633 nm": 83, "650 nm": 83}, "permittivity_at_633_nm": {"ε1": -33, "ε2": 23}, "interband_ε2": {"0.5 eV": 141, "0.75 eV": 101, "1 eV": 79, "1.25 eV": 61, "1.5 eV": 45, "2 eV": 21, "3 eV": 7.0, "5 eV": 1.3}, "plasmonic_quality_−ε1/ε2_at_633_nm": 1.4, "colour_CIELAB": {"L*": 93, "a*": 0, "b*": 0, "C*": 0}, "sunlight_absorbed_by_an_opaque_piece_percent": 17, "daylight_through_a_10_nm_film_percent": 15, "width_of_hyperbolic_range_eV": 0.0, "absorption_of_a_small_sphere_in_water_um2_per_um3": {"400 to 700 nm": 6.3, "700 to 1350 nm": 1.7}, "mean_interband_ε2_from_800_to_2500_nm": 81}, "ground_state": {"method": "r²SCAN", "program": "dft", "energy_above_hull_meV_per_atom": 72, "magnetic_order": "none"}, "notes_on_the_results": {"notes": ["The free electrons' plasma energy is 5.90 eV (6.3 nearly perpendicular to the ab plane, 5.8 along b and 5.5 at 7° from a). The plasmon is given for light polarised in the direction in which the crystal conducts best. With the transitions between bands, the lowest plasmon lies at 12.51 eV, where that polarisation's ε₁ rises through zero and ε₂, with the free electrons' part, is 0.07.", "For light polarised in the direction in which the crystal conducts best, the ε₂ of the transitions between bands is already over 1 at 0.3 eV, the lowest energy that is looked at, so no onset is given. A clear window, in which it stays under 1 just above the plasmon, is looked for only where the plasmon lies under 5 eV.", "At 633 nm, depending on the polarisation, the reflectance runs from 81 to 86%, a contrast of 6 points by the unrounded values.", "The absorption of a small sphere of it in water has no strong, clear peak between 0.5 and 5 eV, but rises to 108 μm² per μm³ by 5 eV. The sphere's plasmon needs ε₁ near −3.5 and a small ε₂."]}, "run_times": {"this_property": ["r²SCAN single point with independent-particle optics (11 atoms, 288 k-points, 72-point k-mesh for the optics, 117 bands, k·p interpolation between the k-points): 40 s on 16 vCPUs (AMD EPYC)."]}}